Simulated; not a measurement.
{"formula": "VCr", "space_group": "Imma", "property": "electric field gradients and quadrupole couplings", "method": {"name": "r²SCAN", "program": "dft", "known_error": "In our tests on 74 crystals, none a known magnet or with a U, 83 quadrupole couplings lay typically 10% from the measured ones, but small ones can be far off, and in four salts with nearly degenerate d orbitals Fe's Mössbauer splittings were mostly 1.6 to 3 times too large."}, "notes": ["The gradients are for atoms at rest. Vzz is the tensor's principal value of largest size. A coupling is the size of eQVzz/h, for the isotope's tabulated quadrupole moment Q (Stone, IAEA, INDC(NDS)-0833, 2021).", "The gradients are those of the magnetic state, whose order, uneven filling of the orbitals or slight distortion can give a site a gradient or an asymmetry that the structure's symmetry forbids. Where it makes a site's atoms differ, the largest is given. An NQR line leaves out the hyperfine field of that order, which would split it.", "The remaining notes are on the crystal's structure and ground state.", "r²SCAN puts the magnetic metals Cr, Fe and Co too low in energy beside many of their compounds, so one that has been made can seem unstable, most of all where that element is among its competing phases.", "r²SCAN can give a metal moments that are too large, or that the real one lacks, and can choose the wrong order."], "caution": "Some of these results are doubtful; see the notes after them.", "structure": {"cell": {"a": 2.938, "b": 4.082, "c": 8.397}, "sites": [["V", "4e", 0, 0.25, 0.1196], ["Cr", "4e", 0, 0.25, 0.629]], "relaxed_in": "r²SCAN", "starting_structure": "a calculated one from the Open Quantum Materials Database"}, "values": {"sites": {"V": {"Vzz_1e21_V_per_m2": 0.37, "asymmetry": 0.97, "Vzz_axis": "along c", "isotope": "51V", "quadrupole_coupling_size_MHz": 0.468, "highest_NQR_line_MHz": 0.09}, "Cr": {"Vzz_1e21_V_per_m2": 0.42, "asymmetry": 0.6, "isotope": "53Cr", "quadrupole_coupling_size_MHz": 1.51, "highest_NQR_line_MHz": 0.802}}}, "ground_state": {"method": "r²SCAN", "program": "dft", "energy_above_hull_meV_per_atom": 36, "magnetic_order": "antiferromagnetic"}, "notes_on_the_results": {"notes": ["At V, a coarser mesh of k-points changes the gradient by 10%.", "By Löwdin's projections, V's d orbitals hold 3.94 electrons, and dxy + dx²−y² − (dxz + dyz)/2 − dz² is +0.06, with z along the axis of Vzz. These counts move charge from anions to cations, so they compare only between sites with like neighbours, and to about 0.03 electron. A positive imbalance makes Vzz more positive, but uneven p orbitals, which aren't counted, often outweigh it.", "At Cr, a coarser mesh of k-points may change the gradient by up to a quarter, or by 0.04 × 10²¹ V/m² where it is small.", "Where the asymmetry is near 1, Vzz's sign and axis say little.", "The remaining notes are on the crystal's structure and ground state.", "Another structure of this formula, one built by analogy with a form of VMn, in space group Pm-3m, lies 6 meV per atom below the crystal."]}, "run_times": {"this_property": ["r²SCAN single point with electric field gradients, 2 runs (8 atoms, spin-polarised): 37 s (1,872 k-points) and 59 s (3,920 k-points) on 16 vCPUs (AMD EPYC).", "r²SCAN single point (8 atoms, 2,160 k-points, spin-polarised): 48 s on 16 vCPUs (AMD EPYC).", "Together these used 38 vCPU-minutes."]}}